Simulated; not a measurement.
{"formula": "LaY2Ga", "space_group": "P4/mmm", "property": "relaxed structure and formation energy", "method": {"name": "r²SCAN", "program": "dft", "known_error": "On alloys and other crystals with few anions or none in our tests, it missed measured formation enthalpies by 0.05 eV per atom and volumes by 1.5% on average. Its competing phases and elements may have used any of our builds. Put on one zero, their energies agreed within 0.13 meV per atom in nine of ten, but about one magnetic run in fifty ended in another state."}, "notes": ["A learned potential took the relaxation's first steps, and DFT finished it. No distortion of lower symmetry was looked for, except any that an order of spins or orbitals brings, so the crystal may be unstable against one.", "The hull is built from a list of measured and predicted phases of these elements, in the same method. Most of those were relaxed by a learned potential and then loosely by DFT, which in a few left the potential's cell as it was.", "In our tests the cohesive energies of 22 transition metals missed by 0.4 eV per atom on average, and a compound carries its elements' errors in proportion.", "The states at the Fermi level are averaged over about 0.1 eV.", "The formation energy is relative to double hcp La, hcp Y (ferromagnetic in r²SCAN, unlike the real metal; the moments lower that metal by about 40 meV per Y atom) and α-Ga.", "Our list of phases has no other structure of this formula, so none was compared.", "r²SCAN can give a metal moments that are too large, or that the real one lacks, and can choose the wrong order."], "values": {"formation_energy_eV_per_atom": -0.336, "energy_above_hull_meV_per_atom": 73, "cohesive_energy_eV_per_atom": 4.09, "band_gap_eV": 0.0, "states_at_fermi_level_per_eV_per_atom": 0.55, "unenhanced_sommerfeld_coefficient_mJ_per_K2_per_mol_of_atoms": 1.3, "density_g_per_cm3": 5.54, "volume_Å3_per_atom": 28.95, "magnetic_order": "antiferromagnetic", "kind_of_order_is_decided_in_this_method": true, "net_moment_μB_per_formula_unit": 0.0, "dimensions_of_bonding": 3, "is_polar": false, "nearest_neighbours_Å": {"Y–Ga": 3.11, "La–Y": 3.65}, "neighbours": {"La": "8 Y at 3.65 Å and 4 La at 3.68 Å [cuboctahedron]", "Y": "4 Ga at 3.11 Å, 5 Y (1 at 3.42 and 4 at 3.68 Å) and 4 La at 3.65 Å", "Ga": "8 Y at 3.11 Å [cube]"}, "shortest_distances_of_other_pairs_Å": {"Ga–Ga": 3.68}, "lowest_mixture_of_other_formulas": [{"formula": "Y3Ga2", "space_group": "I4/mcm", "share_of_atoms": 0.625, "formation_energy_eV_per_atom": -0.653, "structure_is_from": "the Materials Project"}, {"formula": "La", "share_of_atoms": 0.25}, {"formula": "Y", "share_of_atoms": 0.125}], "energy_above_that_mixture_meV_per_atom": 73}, "structure": {"cell": {"a": 3.682, "c": 8.541}, "sites": [["La", "1a", 0, 0, 0], ["Y", "2h", 0.5, 0.5, 0.2999], ["Ga", "1b", 0, 0, 0.5]], "relaxed_in": "r²SCAN", "before_relaxation": {"source": "a calculated one from the Alexandria database", "space_group": "P4/mmm", "cell": {"a": 3.567, "c": 9.078}, "sites": [["La", "1a", 0, 0, 0], ["Y", "2h", 0.5, 0.5, 0.2989], ["Ga", "1b", 0, 0, 0.5]]}}, "run_times": {"relaxation_and_ground_state": ["The learned potential PET-MAD, first guess at the structure, which DFT may not use (4 atoms): 16 s on 4 vCPUs (AMD EPYC).", "r²SCAN single point, 25 runs: from 6 s (4 atoms, 384 k-points, light settings) to 29 s (4 atoms, 384 k-points, spin-polarised, light settings) on 4 vCPUs (AMD EPYC), summing to 5.8 min.", "r²SCAN single point, 2 runs (8 atoms, spin-polarised): 12 s (256 k-points, light settings) and 22 s (900 k-points) on 16 vCPUs (AMD EPYC).", "r²SCAN relaxation, 5 runs (4 atoms): from 9 s (324 k-points, 4 steps) to 41 s (324 k-points, spin-polarised, 6 steps) on 4 vCPUs (AMD EPYC), summing to 91 s.", "r²SCAN relaxation, 5 runs: from 11 s (4 atoms, 1,690 k-points, 4 steps) to 33 s (4 atoms, 1,800 k-points, spin-polarised, 5 steps) on 16 vCPUs (AMD EPYC), summing to 94 s.", "r²SCAN single point with band energies (8 atoms, 900 k-points, bands at 124 k-points, spin-polarised): 25 s on 16 vCPUs (AMD EPYC).", "Together these used 71 vCPU-minutes."]}}